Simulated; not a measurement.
{"formula": "ZnInGaO4", "space_group": "R3m", "property": "point defect", "of": {"defect": "Ge on In's site"}, "method": {"name": "r²SCAN supercell at one k-point, searched from several starting structures in PBEsol, corrected for its size, and set against HSE06's band edges, with the energies of the states that are stable or nearly so from a larger supercell of 175 atoms", "program": "VASP 6.6.1, with our DFT code for the band edges and the permittivity, and pydefect 0.10.1 for the correction", "known_error": "Twenty donors' levels were 0.15 eV from measured ones on average, but the seven deeper than 0.1 eV were 0.4 off and the worst 1.4; formation energies were 0.5 eV off for Schottky and Frenkel pairs, nearly all in halides, and a like calculation of neutral oxygen vacancies was 0.8 eV off; those tests had no larger supercell."}, "notes": ["Charges from +1 to −1 were calculated, in a supercell of 63 atoms whose images lie 9.9 Å apart. There, at one mean-value k-point, away from Γ, VASP relaxed 13 defect structures with PBEsol, and then, with r²SCAN, the best at each charge that the defect held. A relaxation stops, often at its first step in the second functional, once it is predicted to gain under 4 meV more in the first or 8 meV in the second, and that gain is counted. One that runs out of steps may have up to 50 meV left. The size correction (after Kumagai and Oba) uses a static permittivity of 9.4 to 13.0 by axis.", "The remaining notes are on the crystal's structure and ground state.", "The gap of an oxide of Zn, Cd, In or tetravalent Sn in r²SCAN is often half the real one."], "caution": "Some of these results are doubtful; see the notes after them.", "structure": {"cell": {"a": 3.311, "c": 25.764}, "sites": [["Zn", "3a", 0, 0, 0], ["In", "3a", 0, 0, 0.2157], ["Ga", "3a", 0, 0, 0.4316], ["O", "3a", 0, 0, 0.0977], ["O", "3a", 0, 0, 0.3553], ["O", "3a", 0, 0, 0.5074], ["O", "3a", 0, 0, 0.9235]], "relaxed_in": "r²SCAN", "starting_structure": "a calculated one from the Materials Project"}, "values": {"host_band_gap_eV": 3.01, "stable_charges": [1, 0], "transition_levels": [{"charges": "+1/0", "above_valence_band_eV": 2.98, "below_conduction_band_eV": 0.03, "kind": "shallow donor"}], "formation_energy_with_fermi_level_at_valence_band_top_eV": {"+1": -2.18, "0": 0.8}, "formation_energy_with_fermi_level_in_mid_gap_eV": -0.68, "growth_for_these_energies": {"favours_the_defect": "most", "chemical_potentials_from_elements_at_0_K_eV": {"Ge": 0.0, "In": -0.33}, "in_equilibrium_with": ["the phases into which the crystal would decompose, in its place", "elemental Ge", "solid In₂O₃ from the Materials Project", "solid ZnO from the Materials Project", "solid Zn₂GeO₄ from Alexandria"]}}, "ground_state": {"method": "r²SCAN", "program": "our DFT code", "energy_above_hull_meV_per_atom": 22, "magnetic_order": "none"}, "notes_on_the_results": {"notes": ["Aligned by the mean electrostatic potential, HSE06's valence-band top lies 0.96 eV below r²SCAN's, and its conduction-band bottom 0.29 eV above r²SCAN's, whose gap is 1.76 eV with the supercell's settings. Unless it is said below, a deep level stays put while those edges move, so its depth changes by that edge's shift.", "With r²SCAN, VASP also relaxed the states that are stable or nearly so in a larger supercell, of 175 atoms whose images lie 12.8 Å apart, and corrected them likewise. That changed their energies by −0.06 eV at +1. The results include those changes, while the structures and any other state's energy are the first cell's. Counting from the valence-band top, the first cell alone gave (+1/0) shallow, about 0.029 eV from the conduction-band bottom by a hydrogen-like model.", "The level (+1/0) is shallow: no deeper state of its electron was found by a search that began in PBEsol, and a hydrogen-like model with a calculated band mass of 0.23 free-electron masses binds it by roughly 0.029 eV.", "At a charge of +1, it has 6 O at 1.95 to 1.98 Å, where In had 6 O at 2.19 Å.", "These energies put the crystal 22 meV per atom above its competing phases of other formulas, which is within the functional's error, so it is taken as level with them, which narrows the chemical potentials' range or fixes them.", "At a charge of −1 the extra electrons spread widely from each of the search's usual starting structures that settled in PBEsol, whose conduction band lies too low. So four distorted starting structures were relaxed again at a k-point where that band lies 1.12 eV higher. The lowest structure that kept those electrons localised was relaxed in r²SCAN at the usual k-point, and kept them there too.", "With the Fermi level at the valence-band top, the formation energy is 5.42 eV at a charge of −1. By these runs that charge is never stable, and in a larger cell the defect may not keep it.", "O₂ is taken as no richer than at 1000 K and 1 bar, and all else is at 0 K. With the Fermi level less than 2.18 eV above the valence-band top its energy is below zero, so it would form until it had pushed the Fermi level back.", "Only the nearest neighbours are listed, so longer bonds may be left out. HSE06 often makes so wide a gap too narrow, by a few tenths of an eV or, in the widest, by over 2 eV, so levels may lie further from one edge or both than is given, and one just inside the true gap may be missed. The edges' error also passes into the formation energies of charged states, and of those with a shallow or localised carrier.", "The functionals r²SCAN, HSE06 and DD-RSH-CAM agree that this defect can turn positive (a donor level), and that it is stable at a charge of +1 and 0. A level counts here however deep it is, and needn't dope the crystal. The one level that can be compared is (+1/0): r²SCAN, HSE06 and DD-RSH-CAM make it shallow by the same hydrogen-like model, and differ by under 1% of the gap. These results aren't independent: each hybrid starts from r²SCAN's structures and spins and tries no other charge, and r²SCAN takes HSE06's band edges.", "Across a series of dopants on In's site in this crystal, r²SCAN, HSE06 and DD-RSH-CAM only partly agree on the trend of the levels that all three give as values. Among 10 dopants, 23 pairs of those levels have the same charges and lie at least 5% of the gap apart in some functional, and all three put 18 of these pairs in the same order. That leaves out any level that one of them doesn't settle, on which they may agree less. On whether a dopant can turn positive, negative, both or neither anywhere in the gap, they agree for 10 of the 11 whose stable charges all three give."]}, "run_times": {"this_property": ["Our DFT code, r²SCAN single point (7 atoms, 121 k-points): 4 s on 4 vCPUs (AMD EPYC).", "Our DFT code, HSE06 single point with band energies (7 atoms, 121 k-points, bands at 3 k-points): 31 s on 16 vCPUs (AMD EPYC).", "Our DFT code, r²SCAN single point with band energies (7 atoms, 432 k-points, bands at 4 k-points): 5 s on 4 vCPUs (AMD EPYC).", "Our DFT code, r²SCAN DFPT Γ-point phonons, permittivity and Born charges with their ground state (7 atoms, 256 k-points, further k-points of its own for the field's response): 15 s on 16 vCPUs (AMD EPYC).", "pydefect, finite-size charge corrections, 15 runs: 2 to 3 s each on 4 vCPUs (Intel Xeon), summing to 33 s.", "Its runs, timed or not, include those on the perfect crystal, and any on an element, but not those behind its hull of competing phases."]}}